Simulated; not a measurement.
{"material": "amorphous Hf₀.₅Ti₀.₅O₁.₂₂N₀.₅₂ on Si", "family": "amorphous insulators on silicon, germanium and other cubic channels", "design": {"channel": "Si", "host": "Hf", "guest": "Ti", "share": 0.5, "nitrogen": 0.3}, "what": "one periodic stack of amorphous Hf₀.₅Ti₀.₅O₁.₂₂N₀.₅₂ and Si(001), with two interfaces", "formula": "Hf21Ti21N26O61Si88", "method": "A stack is periodic, with two abrupt interfaces on Si(001), and has no native oxide, interlayer, hydrogen or fixed charge. The insulator has just enough extra anions to take the electrons of the faces' cut bonds. The insulator was melted and quenched between the faces by the learned potential PET-MAD, with every mass set to 25 u, under restraints that keep the channel whole, its back bonds free of anions, the anions apart and the film unpolarised. Then r²SCAN relaxed it for up to about eight steps at one k-point, with the channel's inner planes held, and lined up the two sides by the potentials at their atoms. The insulator's edges are medians over 6 cells of the glass alone, which PET-MAD quenched and r²SCAN relaxed. They are from PBE0 with 1/ε∞ of exact exchange, in one snapshot of PET-MAD's zero-point and 300 K vibrations. The channel's edges are HSE06's at r²SCAN's lattice, with the valence edge raised as spin–orbit coupling raises r²SCAN's. The code is our DFT code, but for the channel's lattice and spin–orbit shift and the glass's ε∞, which are VASP's.", "check_against_measurements": {"summary": "This method failed its check, against internal photoemission from one group on 12 channels and photoemission from seven groups on silicon. Between channels, a change in the insulator's conduction edge over the channel's valence edge was 0.68 eV off (root mean square), where 0.5 was allowed and predicting no change gives 0.70. A change of insulator was 0.69 eV off for electrons, against 0.64, and 0.87 for holes, against 0.92. Without silica, both were about twice as far off as predicting no change. Against internal photoemission, the conduction edges of insulators other than silica lay 0.5 eV too low on silicon, on average, and 0.5 eV too high on germanium. Barriers for holes were 0.7 eV too high on average, and Al₂O₃'s and HfO₂'s on silicon 0.9 to 2.3 eV too high. Nine of the alloy channels weren't compared, SiGe among them. The channel's gap, which the barrier for electrons subtracts, is unchecked, as are the density, the permittivity and the bonds.", "properties": {}}, "caveats": ["The potential feels no long-range field, and it sets where the ions near the interface end up, and so the interface's dipole. Melting eight pairs again in r²SCAN moved their mean barriers by up to 0.7 eV, and the standard errors leave that out.", "A stack has a gap if r²SCAN gives it over 0.3 eV at its one k-point. The others are averaged in, and the mean is unsound if they are the majority.", "By our own rule, a cell is partly crystallised if its cations' strongest Bragg peak is over half a perfect crystal's. Glassy ones have 0.15 to 0.4 of it, and some lie between.", "The hybrid's gaps of these glasses can miss those of real films by about 2 eV either way. Silica's is 9.9 eV against a measured 8.9 (Afanas'ev and Stesmans, 2000)."], "against_photoemission": "This very pair wasn't compared. In the check's Al₂Hf₂O₇ on Si, the insulator's conduction edge over the channel's valence edge is 0.76 eV below one group's measured value, and the barrier for holes is 1.77 eV above one group's measured value. In the check's HfO₂ on Si, the insulator's conduction edge over the channel's valence edge is 0.65 eV below the median of 3 series of measurements (whose values span 0.1 eV), and the barrier for holes is 1.12 eV above the median of 6 series of measurements (whose values span 0.6 eV). In the check's Hf₀.₇Si₀.₃O₂ on Si, the insulator's conduction edge over the channel's valence edge is 0.37 eV below the median of 2 series of measurements (whose values span 0.5 eV), and the barrier for holes is 1.20 eV above the median of 2 series of measurements (whose values span 0.6 eV). In the check's Hf₀.₉Si₀.₁O₂ on Si, the insulator's conduction edge over the channel's valence edge is 0.25 eV below one group's measured value, and the barrier for holes is 0.63 eV above one group's measured value. In the check's TiO₂ on Si, the barrier for holes is 1.13 eV above one group's measured value. Nitrogen moves the valence edge, and this design may miss by another amount.", "this_stack": {"electron_barrier_ev": null, "hole_barrier_ev": null, "r2scan_gap_at_one_k_point_ev": 0.044}, "mean_of_all_stacks": {"electron_barrier_ev": null, "hole_barrier_ev": null, "percent_with_a_gap": 40.0}, "partly_crystallised": false, "strongest_bragg_peak_of_the_cations": 0.255, "mean_atom_of_the_channel_faces": {"bonds_to_insulator_anions": 2.0, "bonds_to_insulator_cations": 0.125, "bonds_along_the_face": 0.0, "share_with_under_four_bonds": 0.0}, "largest_force_left_ev_angstrom": 0.11, "quench_ps": 14.1, "structure_from_learned_potential": {"lattice_angstrom": [[10.88, 0.0, 0.0], [0.0, 10.88, 0.0], [0.0, 0.0, 28.882]], "sites_fractional": [["Si", 0.9796, 0.9862, 0.4671], ["Si", 0.274, 0.2708, 0.4775], ["Si", 0.0279, 0.5501, 0.4752], ["Si", 0.2493, 0.7395, 0.4786], ["Si", 0.5479, 0.0188, 0.4723], ["Si", 0.7275, 0.2352, 0.4743], ["Si", 0.4608, 0.4905, 0.4829], ["Si", 0.7733, 0.7728, 0.4747], ["Si", 0.125, 0.3815, 0.4309], ["Si", 0.384, 0.126, 0.4295], ["Si", 0.135, 0.8779, 0.4272], ["Si", 0.3722, 0.6241, 0.4262], ["Si", 0.6169, 0.3846, 0.4314], ["Si", 0.8685, 0.1309, 0.4235], ["Si", 0.6375, 0.8751, 0.4226], ["Si", 0.8797, 0.635, 0.4247], ["Si", 0.0027, 0.2556, 0.3797], ["Si", 0.2565, 0.0045, 0.3795], ["Si", 0.006, 0.7562, 0.3775], ["Si", 0.2474, 0.4997, 0.3786], ["Si", 0.5021, 0.2545, 0.3798], ["Si", 0.7534, 0.0021, 0.375], ["Si", 0.501, 0.7495, 0.3789], ["Si", 0.7499, 0.5013, 0.3807], ["Si", 0.125, 0.125, 0.3296], ["Si", 0.375, 0.375, 0.3296], ["Si", 0.125, 0.625, 0.3296], ["Si", 0.375, 0.875, 0.3296], ["Si", 0.625, 0.125, 0.3296], ["Si", 0.875, 0.375, 0.3296], ["Si", 0.625, 0.625, 0.3296], ["Si", 0.875, 0.875, 0.3296], ["Si", 0.0, 0.0, 0.2825], ["Si", 0.25, 0.25, 0.2825], ["Si", 0.0, 0.5, 0.2825], ["Si", 0.25, 0.75, 0.2825], ["Si", 0.5, 0.0, 0.2825], ["Si", 0.75, 0.25, 0.2825], ["Si", 0.5, 0.5, 0.2825], ["Si", 0.75, 0.75, 0.2825], ["Si", 0.125, 0.375, 0.2354], ["Si", 0.375, 0.125, 0.2354], ["Si", 0.125, 0.875, 0.2354], ["Si", 0.375, 0.625, 0.2354], ["Si", 0.625, 0.375, 0.2354], ["Si", 0.875, 0.125, 0.2354], ["Si", 0.625, 0.875, 0.2354], ["Si", 0.875, 0.625, 0.2354], ["Si", 0.0, 0.25, 0.1883], ["Si", 0.25, 0.0, 0.1883], ["Si", 0.0, 0.75, 0.1883], ["Si", 0.25, 0.5, 0.1883], ["Si", 0.5, 0.25, 0.1883], ["Si", 0.75, 0.0, 0.1883], ["Si", 0.5, 0.75, 0.1883], ["Si", 0.75, 0.5, 0.1883], ["Si", 0.125, 0.125, 0.1413], ["Si", 0.375, 0.375, 0.1413], ["Si", 0.125, 0.625, 0.1413], ["Si", 0.375, 0.875, 0.1413], ["Si", 0.625, 0.125, 0.1413], ["Si", 0.875, 0.375, 0.1413], ["Si", 0.625, 0.625, 0.1413], ["Si", 0.875, 0.875, 0.1413], ["Si", 0.0017, 0.0041, 0.0907], ["Si", 0.2427, 0.2509, 0.0949], ["Si", 0.9918, 0.5076, 0.0945], ["Si", 0.2539, 0.7454, 0.0941], ["Si", 0.4966, 0.0063, 0.0957], ["Si", 0.754, 0.2444, 0.0905], ["Si", 0.5097, 0.4932, 0.0933], ["Si", 0.7529, 0.7439, 0.0935], ["Si", 0.1187, 0.3847, 0.0511], ["Si", 0.3639, 0.1232, 0.0485], ["Si", 0.1273, 0.8674, 0.0468], ["Si", 0.389, 0.6242, 0.0487], ["Si", 0.6207, 0.3585, 0.0425], ["Si", 0.8868, 0.1352, 0.0374], ["Si", 0.6327, 0.8856, 0.0534], ["Si", 0.8656, 0.614, 0.0404], ["Si", 0.9951, 0.2996, 0.9907], ["Si", 0.2732, 0.9693, 0.0001], ["Si", 0.9845, 0.7635, 0.9999], ["Si", 0.2746, 0.48, 0.0079], ["Si", 0.4641, 0.2536, 0.9967], ["Si", 0.7739, 0.9737, 0.0004], ["Si", 0.4964, 0.7782, 0.0075], ["Si", 0.7585, 0.4582, 0.9906], ["N", 0.1459, 0.6357, 0.5012], ["O", 0.9105, 0.0921, 0.7906], ["N", 0.9983, 0.0344, 0.6093], ["Hf", 0.9131, 0.9505, 0.7385], ["O", 0.2596, 0.9113, 0.763], ["O", 0.1218, 0.8193, 0.57], ["O", 0.2629, 0.6824, 0.7203], ["O", 0.0292, 0.1006, 0.7132], ["Ti", 0.573, 0.5085, 0.8939], ["O", 0.771, 0.9126, 0.8482], ["O", 0.0073, 0.3027, 0.8543], ["O", 0.2886, 0.7711, 0.9027], ["Hf", 0.1564, 0.6402, 0.9078], ["O", 0.8849, 0.8742, 0.9951], ["Ti", 0.2851, 0.848, 0.5888], ["Ti", 0.3228, 0.2964, 0.5673], ["O", 0.6509, 0.7186, 0.617], ["O", 0.019, 0.3256, 0.7655], ["N", 0.5867, 0.3179, 0.689], ["O", 0.0304, 0.034, 0.8753], ["O", 0.7928, 0.7387, 0.9061], ["N", 0.354, 0.3607, 0.9808], ["O", 0.9613, 0.8323, 0.7902], ["O", 0.3174, 0.306, 0.7022], ["O", 0.1105, 0.4312, 0.6914], ["Ti", 0.1876, 0.3043, 0.7413], ["N", 0.2273, 0.4687, 0.5998], ["Ti", 0.1023, 0.3778, 0.6281], ["O", 0.263, 0.2214, 0.8866], ["O", 0.8462, 0.8825, 0.6696], ["O", 0.4647, 0.928, 0.5969], ["Hf", 0.1433, 0.1614, 0.8419], ["O", 0.4846, 0.2384, 0.7673], ["O", 0.3873, 0.873, 0.9923], ["O", 0.3349, 0.8028, 0.5219], ["N", 0.4833, 0.4975, 0.7822], ["O", 0.8374, 0.4718, 0.7623], ["Ti", 0.7683, 0.6448, 0.5775], ["Hf", 0.8302, 0.0539, 0.6362], ["N", 0.4968, 0.1626, 0.9519], ["Hf", 0.7009, 0.75, 0.6861], ["O", 0.8119, 0.3057, 0.5124], ["O", 0.4266, 0.535, 0.6928], ["Hf", 0.1453, 0.7559, 0.7711], ["O", 0.4916, 0.8239, 0.7955], ["O", 0.537, 0.6706, 0.8746], ["O", 0.9175, 0.7346, 0.5951], ["Ti", 0.1687, 0.9133, 0.8885], ["O", 0.6694, 0.496, 0.9458], ["Hf", 0.1892, 0.0044, 0.7084], ["O", 0.5802, 0.7477, 0.9621], ["N", 0.2704, 0.9876, 0.8494], ["Ti", 0.0621, 0.4559, 0.8221], ["O", 0.7949, 0.1063, 0.7068], ["Hf", 0.6821, 0.5303, 0.7881], ["O", 0.4193, 0.4486, 0.8838], ["O", 0.7355, 0.6879, 0.8132], ["Ti", 0.9563, 0.5066, 0.7201], ["Hf", 0.3883, 0.0553, 0.7888], ["O", 0.9317, 0.5378, 0.859], ["O", 0.4591, 0.2011, 0.582], ["Ti", 0.6521, 0.8904, 0.7977], ["N", 0.3624, 0.7124, 0.6075], ["Hf", 0.603, 0.141, 0.7196], ["O", 0.8735, 0.3448, 0.6874], ["Ti", 0.4557, 0.9382, 0.6636], ["O", 0.0405, 0.7363, 0.9486], ["Hf", 0.7249, 0.3526, 0.6444], ["O", 0.2768, 0.9431, 0.6501], ["O", 0.9866, 0.2813, 0.5823], ["Ti", 0.8658, 0.0574, 0.8508], ["Hf", 0.589, 0.0742, 0.5703], ["N", 0.7046, 0.7197, 0.5256], ["Hf", 0.8475, 0.3642, 0.8873], ["N", 0.0675, 0.8544, 0.7109], ["O", 0.6321, 0.63, 0.7308], ["N", 0.2212, 0.2038, 0.5286], ["N", 0.1809, 0.4834, 0.8666], ["O", 0.466, 0.1502, 0.8472], ["Hf", 0.404, 0.0749, 0.906], ["N", 0.6093, 0.0481, 0.7874], ["O", 0.9837, 0.4902, 0.6112], ["Ti", 0.458, 0.3805, 0.7241], ["O", 0.4187, 0.0463, 0.7157], ["Hf", 0.944, 0.9039, 0.5595], ["N", 0.7418, 0.4732, 0.5908], ["N", 0.8801, 0.6442, 0.6919], ["N", 0.3717, 0.3753, 0.5064], ["O", 0.7296, 0.2601, 0.7681], ["O", 0.1031, 0.2834, 0.9515], ["Ti", 0.8825, 0.2386, 0.7419], ["Hf", 0.5182, 0.7557, 0.5517], ["Ti", 0.086, 0.1523, 0.5708], ["O", 0.0274, 0.0433, 0.5184], ["O", 0.2411, 0.0001, 0.9443], ["N", 0.633, 0.131, 0.5016], ["O", 0.051, 0.5853, 0.7726], ["Hf", 0.2851, 0.5925, 0.653], ["O", 0.7117, 0.967, 0.9484], ["Hf", 0.0834, 0.6182, 0.5712], ["O", 0.1191, 0.6733, 0.6433], ["Ti", 0.9828, 0.7574, 0.6632], ["O", 0.763, 0.9675, 0.5812], ["N", 0.3157, 0.6715, 0.8126], ["Ti", 0.6573, 0.8334, 0.9163], ["Ti", 0.3415, 0.5032, 0.8255], ["N", 0.2041, 0.5275, 0.9585], ["O", 0.5093, 0.8028, 0.6947], ["O", 0.5366, 0.9331, 0.5203], ["N", 0.7758, 0.1894, 0.8696], ["Ti", 0.8772, 0.4051, 0.5567], ["O", 0.7282, 0.1975, 0.6095], ["N", 0.9445, 0.5381, 0.5268], ["Ti", 0.2413, 0.3706, 0.9272], ["O", 0.2338, 0.4135, 0.7856], ["O", 0.7369, 0.8662, 0.7434], ["Hf", 0.8884, 0.7292, 0.8476], ["O", 0.6018, 0.0303, 0.659], ["Ti", 0.4162, 0.7766, 0.8566], ["Hf", 0.4367, 0.6694, 0.7471], ["O", 0.0825, 0.7705, 0.8576], ["N", 0.8859, 0.8749, 0.4917], ["O", 0.4907, 0.5906, 0.524], ["N", 0.6757, 0.4186, 0.8523], ["N", 0.2242, 0.1551, 0.7754], ["O", 0.5094, 0.9118, 0.8864], ["N", 0.8724, 0.3729, 0.9614], ["Hf", 0.6236, 0.2275, 0.8259], ["O", 0.1944, 0.225, 0.616]]}, "structure_after_r2scan": {"lattice_angstrom": [[10.88, 0.0, 0.0], [0.0, 10.88, 0.0], [0.0, 0.0, 28.882]], "sites_fractional": [["Si", 0.9769, 0.9839, 0.4652], ["Si", 0.2712, 0.2675, 0.4752], ["Si", 0.0281, 0.5431, 0.4714], ["Si", 0.2442, 0.7372, 0.4757], ["Si", 0.5469, 0.0168, 0.4712], ["Si", 0.7263, 0.2312, 0.4733], ["Si", 0.4577, 0.488, 0.481], ["Si", 0.7702, 0.7694, 0.4724], ["Si", 0.1241, 0.3774, 0.4287], ["Si", 0.3827, 0.1226, 0.4291], ["Si", 0.1329, 0.8775, 0.4259], ["Si", 0.3707, 0.6229, 0.4248], ["Si", 0.6156, 0.3827, 0.4314], ["Si", 0.8672, 0.1298, 0.4224], ["Si", 0.6342, 0.8733, 0.4213], ["Si", 0.8775, 0.6309, 0.4232], ["Si", 0.0013, 0.2534, 0.3783], ["Si", 0.2555, 0.0033, 0.3786], ["Si", 0.0041, 0.7548, 0.3769], ["Si", 0.2466, 0.4984, 0.3775], ["Si", 0.5014, 0.2528, 0.3796], ["Si", 0.7524, 0.0007, 0.3745], ["Si", 0.4994, 0.748, 0.3778], ["Si", 0.7477, 0.4985, 0.3797], ["Si", 0.125, 0.125, 0.3296], ["Si", 0.375, 0.375, 0.3296], ["Si", 0.125, 0.625, 0.3296], ["Si", 0.375, 0.875, 0.3296], ["Si", 0.625, 0.125, 0.3296], ["Si", 0.875, 0.375, 0.3296], ["Si", 0.625, 0.625, 0.3296], ["Si", 0.875, 0.875, 0.3296], ["Si", 0.0, 0.0, 0.2825], ["Si", 0.25, 0.25, 0.2825], ["Si", 0.0, 0.5, 0.2825], ["Si", 0.25, 0.75, 0.2825], ["Si", 0.5, 0.0, 0.2825], ["Si", 0.75, 0.25, 0.2825], ["Si", 0.5, 0.5, 0.2825], ["Si", 0.75, 0.75, 0.2825], ["Si", 0.125, 0.375, 0.2354], ["Si", 0.375, 0.125, 0.2354], ["Si", 0.125, 0.875, 0.2354], ["Si", 0.375, 0.625, 0.2354], ["Si", 0.625, 0.375, 0.2354], ["Si", 0.875, 0.125, 0.2354], ["Si", 0.625, 0.875, 0.2354], ["Si", 0.875, 0.625, 0.2354], ["Si", 0.0, 0.25, 0.1883], ["Si", 0.25, 0.0, 0.1883], ["Si", 0.0, 0.75, 0.1883], ["Si", 0.25, 0.5, 0.1883], ["Si", 0.5, 0.25, 0.1883], ["Si", 0.75, 0.0, 0.1883], ["Si", 0.5, 0.75, 0.1883], ["Si", 0.75, 0.5, 0.1883], ["Si", 0.125, 0.125, 0.1413], ["Si", 0.375, 0.375, 0.1413], ["Si", 0.125, 0.625, 0.1413], ["Si", 0.375, 0.875, 0.1413], ["Si", 0.625, 0.125, 0.1413], ["Si", 0.875, 0.375, 0.1413], ["Si", 0.625, 0.625, 0.1413], ["Si", 0.875, 0.875, 0.1413], ["Si", 0.0009, 0.0042, 0.0912], ["Si", 0.2434, 0.2497, 0.0943], ["Si", 0.9922, 0.5062, 0.0942], ["Si", 0.2534, 0.7466, 0.0941], ["Si", 0.4955, 0.0057, 0.095], ["Si", 0.7542, 0.2459, 0.0901], ["Si", 0.5097, 0.4933, 0.0923], ["Si", 0.7505, 0.7438, 0.0936], ["Si", 0.1193, 0.3838, 0.0501], ["Si", 0.3621, 0.121, 0.0463], ["Si", 0.1242, 0.8672, 0.047], ["Si", 0.3886, 0.6269, 0.0478], ["Si", 0.6204, 0.3569, 0.0401], ["Si", 0.8881, 0.1355, 0.0374], ["Si", 0.6299, 0.8837, 0.0523], ["Si", 0.8601, 0.6108, 0.0407], ["Si", 0.0011, 0.2946, 0.9893], ["Si", 0.2676, 0.9675, 0.9986], ["Si", 0.9756, 0.7622, 0.0034], ["Si", 0.2754, 0.481, 0.0077], ["Si", 0.4636, 0.2494, 0.9944], ["Si", 0.7731, 0.9746, 0.0016], ["Si", 0.4929, 0.78, 0.005], ["Si", 0.7612, 0.4525, 0.988], ["N", 0.1434, 0.6306, 0.4973], ["O", 0.896, 0.0832, 0.7876], ["N", 0.0014, 0.0209, 0.6073], ["Hf", 0.8944, 0.9381, 0.7374], ["O", 0.2413, 0.9086, 0.757], ["O", 0.113, 0.809, 0.5652], ["O", 0.2483, 0.6765, 0.7152], ["O", 0.9997, 0.0895, 0.7062], ["Ti", 0.5505, 0.4881, 0.8932], ["O", 0.7604, 0.9181, 0.8461], ["O", 0.9927, 0.3054, 0.8532], ["O", 0.2751, 0.7752, 0.8993], ["Hf", 0.1473, 0.6432, 0.9104], ["O", 0.8813, 0.8744, 0.9913], ["Ti", 0.2728, 0.8438, 0.5843], ["Ti", 0.3173, 0.294, 0.5649], ["O", 0.6355, 0.7155, 0.614], ["O", 0.9964, 0.3219, 0.7612], ["N", 0.5705, 0.3147, 0.6842], ["O", 0.0173, 0.0416, 0.8742], ["O", 0.7812, 0.7473, 0.9055], ["N", 0.3606, 0.3654, 0.9808], ["O", 0.9511, 0.8201, 0.7877], ["O", 0.3006, 0.3154, 0.701], ["O", 0.0906, 0.4203, 0.6892], ["Ti", 0.1711, 0.3079, 0.7408], ["N", 0.2187, 0.4622, 0.5972], ["Ti", 0.0954, 0.3693, 0.6264], ["O", 0.2526, 0.2195, 0.8827], ["O", 0.8315, 0.8769, 0.6671], ["O", 0.4508, 0.9254, 0.5934], ["Hf", 0.1284, 0.1661, 0.8397], ["O", 0.4715, 0.2418, 0.7635], ["O", 0.3842, 0.8751, 0.9883], ["O", 0.3288, 0.8032, 0.5184], ["N", 0.4618, 0.4986, 0.7778], ["O", 0.8115, 0.4794, 0.7603], ["Ti", 0.756, 0.6423, 0.5763], ["Hf", 0.835, 0.0534, 0.6356], ["N", 0.484, 0.1704, 0.9446], ["Hf", 0.6844, 0.7494, 0.6843], ["O", 0.8138, 0.2983, 0.511], ["O", 0.4206, 0.5368, 0.6875], ["Hf", 0.131, 0.7488, 0.7652], ["O", 0.4753, 0.8186, 0.7916], ["O", 0.4968, 0.6378, 0.8673], ["O", 0.9082, 0.7268, 0.5914], ["Ti", 0.1525, 0.9173, 0.8874], ["O", 0.6849, 0.4771, 0.9369], ["Hf", 0.1668, 0.9987, 0.7027], ["O", 0.5686, 0.7464, 0.9572], ["N", 0.2508, 0.9873, 0.8456], ["Ti", 0.0457, 0.4575, 0.8227], ["O", 0.7729, 0.0959, 0.7042], ["Hf", 0.6604, 0.5374, 0.7885], ["O", 0.3969, 0.4252, 0.8809], ["O", 0.7116, 0.6941, 0.8143], ["Ti", 0.9346, 0.4986, 0.7194], ["Hf", 0.3671, 0.0524, 0.7839], ["O", 0.9033, 0.5351, 0.8555], ["O", 0.4549, 0.1981, 0.5784], ["Ti", 0.633, 0.8911, 0.798], ["N", 0.349, 0.7074, 0.6024], ["Hf", 0.5855, 0.1398, 0.7159], ["O", 0.8526, 0.3386, 0.6861], ["Ti", 0.4399, 0.9399, 0.6597], ["O", 0.0328, 0.7203, 0.9542], ["Hf", 0.7113, 0.35, 0.6411], ["O", 0.262, 0.9388, 0.6461], ["O", 0.9779, 0.2685, 0.5827], ["Ti", 0.8534, 0.0615, 0.8495], ["Hf", 0.584, 0.0703, 0.5702], ["N", 0.7003, 0.7169, 0.5231], ["Hf", 0.8255, 0.3692, 0.8882], ["N", 0.0507, 0.8472, 0.7067], ["O", 0.6166, 0.6307, 0.729], ["N", 0.2145, 0.2032, 0.5262], ["N", 0.1611, 0.4973, 0.8648], ["O", 0.4502, 0.1402, 0.8417], ["Hf", 0.3896, 0.075, 0.9021], ["N", 0.5899, 0.0435, 0.7823], ["O", 0.9774, 0.4805, 0.6077], ["Ti", 0.4456, 0.3825, 0.7205], ["O", 0.4036, 0.047, 0.7119], ["Hf", 0.9347, 0.8976, 0.5568], ["N", 0.735, 0.4702, 0.5872], ["N", 0.863, 0.6359, 0.6871], ["N", 0.367, 0.3728, 0.5038], ["O", 0.7163, 0.2527, 0.765], ["O", 0.1101, 0.2777, 0.9506], ["Ti", 0.8674, 0.2241, 0.7389], ["Hf", 0.5111, 0.7537, 0.5495], ["Ti", 0.0825, 0.1438, 0.5697], ["O", 0.0227, 0.0385, 0.5169], ["O", 0.2314, 0.9994, 0.9426], ["N", 0.6314, 0.1275, 0.5003], ["O", 0.037, 0.5776, 0.7689], ["Hf", 0.2764, 0.5895, 0.6489], ["O", 0.7032, 0.9758, 0.95], ["Hf", 0.0795, 0.609, 0.5674], ["O", 0.1068, 0.6672, 0.6396], ["Ti", 0.9674, 0.7484, 0.6588], ["O", 0.7635, 0.9663, 0.5812], ["N", 0.2932, 0.6748, 0.8072], ["Ti", 0.6501, 0.8463, 0.9163], ["Ti", 0.3265, 0.5069, 0.8244], ["N", 0.2111, 0.5233, 0.956], ["O", 0.495, 0.8041, 0.6904], ["O", 0.5356, 0.9292, 0.5187], ["N", 0.7609, 0.1934, 0.8661], ["Ti", 0.8753, 0.3997, 0.5554], ["O", 0.7245, 0.1931, 0.6083], ["N", 0.9464, 0.5249, 0.5226], ["Ti", 0.2506, 0.3675, 0.9273], ["O", 0.2147, 0.4047, 0.7891], ["O", 0.7203, 0.8593, 0.7428], ["Hf", 0.8722, 0.7277, 0.8475], ["O", 0.5819, 0.0338, 0.6533], ["Ti", 0.3985, 0.7683, 0.8526], ["Hf", 0.4203, 0.6697, 0.7433], ["O", 0.0545, 0.7773, 0.8648], ["N", 0.8828, 0.8719, 0.488], ["O", 0.4862, 0.5886, 0.5222], ["N", 0.649, 0.4132, 0.8485], ["N", 0.2025, 0.1522, 0.7706], ["O", 0.5075, 0.9026, 0.8798], ["N", 0.8773, 0.3671, 0.9606], ["Hf", 0.6059, 0.2253, 0.822], ["O", 0.1901, 0.2189, 0.6143]]}, "definitions": "The barrier for holes is the channel's valence edge less the insulator's, and that for electrons is the insulator's conduction edge less the channel's. By our own rule, the glass's valence edge passes over one filled level for every 20 anions, which in oxides usually puts it 0.2 to 0.7 eV under the highest, and with nitrogen can put it further. Its conduction edge passes over up to as many empty levels that are spread over fewer than ten atoms.", "notes_on_the_results": {"why_null": "Most of this design's stacks have no gap, so charge can cross their interfaces and pin the line-up. The mean barriers are left null, as are those of each stack with no gap."}, "run_times": ["r²SCAN and HSE06 on the channel's crystal in our DFT code (8 atoms): 26 s on 16 vCPUs (Intel Xeon).", "melt, quench and vibrations of the glass with PET-MAD, 6 runs (104 atoms): 1,940 to 2,462 s each on 4 vCPUs (AMD EPYC).", "r²SCAN relaxation of the glass in our DFT code, 6 runs (104 atoms): 212 to 543 s each on 16 vCPUs (AMD EPYC, Intel Xeon).", "levels of the glass in our DFT code, once with HSE06 and twice with dielectric-dependent PBE0, 6 runs (104 atoms): 396 to 839 s each on 16 vCPUs (AMD EPYC, Intel Xeon).", "melt and quench of the insulator on the channel with PET-MAD, 10 runs (217 atoms): 717 to 1,630 s each on 16 vCPUs (AMD EPYC, Intel Xeon).", "r²SCAN relaxation of the stack in our DFT code, 10 runs (217 atoms): 202 to 380 s each on 16 vCPUs (Intel Xeon)."]}